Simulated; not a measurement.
{"formula": "C9H17NO2", "space_group": "P-1", "property": "spin–orbit splittings at the band edges", "method": {"name": "r²SCAN with spin–orbit coupling", "program": "dft", "known_error": "In our tests on 11 semiconductors with no atom heavier than tellurium, r²SCAN's split-off energies were typically 5% under the measured ones (in Carrier and Wei, arXiv:cond-mat/0403409), while its gaps are usually too narrow, and its spin splittings have had only one test against measurement (Sakano et al., arXiv:1205.3005)."}, "notes": ["The bands, and so the gap, were made self-consistent with spin–orbit coupling, with no atom moved.", "The crystal has an inversion, which with time reversal keeps every level twofold, so no band's spins are split.", "Coordinates of k are in the reciprocal axes of the conventional cell.", "The remaining notes are on the crystal's structure and ground state.", "In a crystal of molecules, the gap in r²SCAN+rVV10 was typically 35 to 45% narrower than by G₀W₀ in our tests."], "values": {"r²SCAN_gap_without_the_coupling_eV": 5.37, "r²SCAN_gap_with_the_coupling_eV": 5.37, "valence_top_at": "zone-boundary point k = (0, 0, 0.5)", "conduction_bottom_at": "near k = (0.35, −0.23, 0.33)", "valence_spin_splitting_meV": 0, "valence_spin_splitting_coefficient_α_eV_Å": 0, "conduction_spin_splitting_meV": 0, "conduction_spin_splitting_coefficient_α_eV_Å": 0}, "structure": {"cell": {"a": 5.233, "b": 6.257, "c": 13.526, "alpha": 93.66, "beta": 99.61, "gamma": 106.22}, "sites": [["C", "2i", 0.0471, 0.2635, 0.4231], ["C", "2i", 0.1316, 0.2861, 0.2378], ["C", "2i", 0.1665, 0.4035, 0.3441], ["C", "2i", 0.1623, 0.7964, 0.8209], ["C", "2i", 0.1847, 0.1784, 0.903], ["C", "2i", 0.2642, 0.8141, 0.5961], ["C", "2i", 0.2712, 0.1431, 0.7268], ["C", "2i", 0.2988, 0.0511, 0.8286], ["C", "2i", 0.399, 0.0558, 0.6457], ["H", "2i", 0.0802, 0.5441, 0.3374], ["H", "2i", 0.0417, 0.7771, 0.9618], ["H", "2i", 0.0569, 0.1221, 0.6977], ["H", "2i", 0.1266, 0.1195, 0.4301], ["H", "2i", 0.1232, 0.3672, 0.4962], ["H", "2i", 0.1051, 0.5467, 0.9148], ["H", "2i", 0.2192, 0.1465, 0.2396], ["H", "2i", 0.2489, 0.4072, 0.1952], ["H", "2i", 0.2858, 0.7108, 0.7859], ["H", "2i", 0.3323, 0.7992, 0.5244], ["H", "2i", 0.3387, 0.6969, 0.6409], ["H", "2i", 0.3836, 0.479, 0.3729], ["H", "2i", 0.3696, 0.7752, 0.9649], ["H", "2i", 0.364, 0.3247, 0.7421], ["H", "2i", 0.3936, 0.1651, 0.586], ["H", "2i", 0.3857, 0.9195, 0.3242], ["H", "2i", 0.5145, 0.0813, 0.8604], ["O", "2i", 0.0049, 0.2663, 0.8684], ["O", "2i", 0.2783, 0.1868, 0.9963], ["N", "2i", 0.1714, 0.7217, 0.9238]], "relaxed_in": "r²SCAN+rVV10", "starting_structure": "a measured one from the Crystallography Open Database"}, "ground_state": {"method": "r²SCAN+rVV10", "program": "dft", "energy_above_hull_meV_per_atom": 78, "magnetic_order": "none"}, "notes_on_the_results": {"notes": ["Without the coupling, neither edge is a threefold level that lies clear of the other bands, so no split-off energy is given.", "The remaining notes are on the crystal's structure and ground state.", "Its volume ends 6% smaller than in the measured structure from which it began. The calculation leaves out thermal and zero-point expansion."]}, "run_times": {"this_property": ["r²SCAN single point, 2 runs (58 atoms): 12 s (24 k-points) and 18 s (112 k-points) on 16 vCPUs (Intel Xeon).", "r²SCAN single point with band energies, 3 runs (58 atoms, 24 k-points): from 7 s (bands at 53 k-points) to 33 s (bands at 108 k-points) on 16 vCPUs, summing to 55 s.", "r²SCAN+SOC single point with band energies (58 atoms, 24 k-points, with a search for the band edges over many further k-points): 16 s on 16 vCPUs (Intel Xeon).", "Together these used 27 vCPU-minutes."]}}